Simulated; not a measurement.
{"formula": "Sr2CaMoN4", "space_group": "Pmn2_1", "property": "refractive index and optical absorption", "method": {"name": "r²SCAN by independent particles, moved to HSE06's gap, without excitons, local fields, phonons or spin–orbit coupling", "program": "dft", "known_error": "In our tests on 54 crystals with direct gaps over 1.2 eV, it missed the refractive index measured below the gap by 3% on average, while Abbe numbers were about a quarter too high, and absorption near the edge was often only half the measured."}, "notes": ["The onsets share the error of HSE06's gap. In our tests on 150 semiconductors to which it gave 1 to 4 eV, HSE06 missed the measured gap by 0.3 eV on average, and was up to about 1 eV too narrow in ionic ones.", "Coordinates of k are in the reciprocal axes of the conventional cell.", "The remaining notes are on the crystal's structure and ground state.", "The gap in r²SCAN is typically 20 to 30% too narrow, by our tests."], "structure": {"cell": {"a": 7.679, "b": 6.891, "c": 5.567}, "sites": [["Sr", "4b", 0.2437, 0.1753, 0], ["Ca", "2a", 0, 0.3581, 0.4923], ["Mo", "2a", 0, 0.6703, 0.9641], ["N", "2a", 0, 0.411, 0.0662], ["N", "2a", 0, 0.6623, 0.6357], ["N", "4b", 0.2098, 0.8035, 0.0379]], "relaxed_in": "r²SCAN", "starting_structure": "a calculated one from the Alexandria database"}, "values": {"refractive_index_at_long_wavelengths": 2.28, "electronic_permittivity": 5.18, "refractive_index_at_589_nm": 2.4, "refractive_index_at_589_nm_by_polarisation": {"along a": 2.42, "along b": 2.41, "along c": 2.37}, "birefringence_at_long_wavelengths": 0.041, "birefringence_at_589_nm": 0.053, "abbe_number": 14, "onset_of_direct_absorption_at_1_per_μm_eV": 3.36, "onset_above_band_gap_eV": 0.24, "onset_of_direct_absorption_at_10_per_μm_eV": 3.82, "direct_absorption_at_589_nm_per_μm": 0, "efficiency_of_an_ideal_solar_cell_0.5_μm_thick_by_direct_absorption_percent": 1.8}, "ground_state": {"method": "r²SCAN", "program": "dft", "energy_above_hull_meV_per_atom": 67, "magnetic_order": "none"}, "notes_on_the_results": {"notes": ["Every transition is moved up by 0.69 eV, which makes the least direct gap 3.15 eV, as in HSE06. The band gap in HSE06 is 3.12 eV, and without phonons nothing is absorbed between the two.", "The transition across r²SCAN's least direct gap, at the zone-boundary point k = (0, 0.5, 0), is forbidden or nearly so: its Kane energy 2|p|²/m is under 0.01 eV. The first transition at that point whose mean Kane energy is 1 eV or more lies 1.08 eV higher.", "Some polarisation reaches 1 per μm at 3.32 eV, and at 3.53 eV all of them do, a spread of 0.22 eV. By axis, it is first reached at 3.32 eV along a, 3.53 eV along b and 3.47 eV along c.", "Up to 10 eV, the mean ε₂, smoothed by 0.1 eV, has peaks of 9.1 at 4.9 eV and 6.5 at 7.0 eV.", "Sunlight (AM1.5G) offers 1.3 mA/cm² above the band gap of 3.12 eV, of which a film 500 nm thick on a mirror, with no reflection at its front, absorbs 0.7. With only the radiative loss of a perfect absorber with that gap, a film's efficiency would be 1.8%."]}, "run_times": {"this_property": ["HSE06 single point with band energies (16 atoms, 36 k-points, bands at 7 k-points): 34 s on 16 vCPUs (AMD EPYC).", "r²SCAN single point with independent-particle optics, 2 runs (16 atoms, 72 k-points): 44 s (1 k-point for the optics, 66 empty bands) and 6.2 min (99 empty bands, k·p interpolation between the k-points) on 4 vCPUs (AMD EPYC).", "Together these used 37 vCPU-minutes."]}}